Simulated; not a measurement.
{"formula": "La3BS6", "space_group": "Cmc2_1", "property": "lattice thermal conductivity", "of": {"temperature_K": 600}, "method": {"name": "the phonons' Boltzmann equation with three-phonon, four-phonon and isotope scattering, and wave-like tunnelling between branches, on forces from r²SCAN", "program": "The DFT code, phono3py 4.13 and FourPhonon 1.3, with our own scripts for the force constants", "known_error": "In our test of r²SCAN near 300 K on 7 crystals with such strongly damped phonons, it was typically a factor of 1.4 from the measured value, and mostly too low."}, "notes": ["The crystal is taken as perfectly ordered, and any mixing of its elements on one kind of site, as in a solid solution, would usually lower the conductivity, and greatly if their masses differ widely.", "The conductivity is a mean over directions, for the perfect lattice as it is at 0 K, whether or not that survives to this temperature.", "The force constants were fitted to the forces in 70 randomly displaced supercells, with Born charges found by perturbation theory with r²SCAN.", "The strongest bonds set the cubic forces' share, which says little of a loosely held atom.", "The carriers' medians are weighted by the heat that each mode carries, and that of the free path needn't be the product of the other two. These medians follow whichever modes still carry the heat, so more scattering can raise them.", "Branches are counted from the lowest at each wavevector.", "The phonons' mesh has 270 wavevectors, and a listed mode's share of the heat is that of all its equivalent wavevectors together. The modes nearest Γ also stand for the longer waves that the mesh misses, so their shares, and those of the lowest frequencies, depend on the mesh.", "Tunnelling between branches is in the conductivity, and is left out of the shares of the heat and of the medians.", "An element's sites are numbered in the order in which the structure lists them.", "Wavevectors q are in the reciprocal axes of the conventional cell.", "The remaining notes are on the crystal's structure and ground state.", "The gap in r²SCAN is typically 20 to 30% too narrow, by our tests."], "caution": "Some of these results are doubtful; see the notes after them.", "structure": {"cell": {"a": 11.072, "b": 13.703, "c": 6.537}, "sites": [["La", "4a", 0, 0.108, 0], ["La", "8b", 0.1845, 0.3962, 0.0666], ["B", "4a", 0, 0.3071, 0.622], ["S", "4a", 0, 0.2939, 0.3214], ["S", "4a", 0, 0.4431, 0.7262], ["S", "8b", 0.1431, 0.2472, 0.744], ["S", "8b", 0.1597, 0.0192, 0.2869]], "relaxed_in": "r²SCAN", "starting_structure": "a calculated one from the Alexandria database"}, "values": {"conductivity_W_per_m_K": 1.2, "conductivity_by_axis_W_per_m_K": {"a": 1.2, "b": 1.0, "c": 1.5}, "isotopically_pure_conductivity_W_per_m_K": 1.2, "conductivity_in_100_nm_grains_W_per_m_K": 0.97, "conductivity_by_axis_within_one_100_nm_grain_W_per_m_K": {"a": 0.94, "b": 0.82, "c": 1.1}, "frequency_below_which_heat_is_carried_in_100_nm_grains_cm-1": {"50%": 39, "90%": 146}, "percent_of_heat_by_the_lowest_three_branches_in_100_nm_grains": 70, "lattice_thermal_diffusivity_mm2_per_s": 0.75, "isochoric_heat_capacity_MJ_per_m3_K": 1.62, "heat_carriers": {"median_free_path_nm": 26, "median_speed_km_per_s": 2.2, "median_lifetime_ps": 8.6, "percent_of_heat_capacity_that_carries_half_the_heat": 0.47}, "frequency_below_which_heat_is_carried_cm-1": {"50%": 37, "90%": 110}, "percent_of_heat_by_frequency_cm-1": {"0 to 25": 21, "25 to 50": 53, "50 to 75": 10, "75 to 100": 5, "100 to 125": 2, "125 to 150": 2, "150 to 175": 1, "175 to 200": 0, "200 to 225": 1, "over 225": 5}, "percent_of_heat_by_branch": {"1": 23, "2": 29, "3": 25, "4": 2, "5": 2, "6": 2, "7 to 60": 17}, "modes_that_carry_the_most_heat": [{"branch": 3, "at": "q = (0, 0, 1/9)", "equivalent_wavevectors": 2, "frequency_cm-1": 29, "speed_km_per_s": 5.0, "lifetime_ps": 27, "percent_of_heat": 6.4}, {"branch": 2, "at": "q = (1/5, 0, 1/9)", "equivalent_wavevectors": 4, "frequency_cm-1": 22, "speed_km_per_s": 2.5, "lifetime_ps": 31, "percent_of_heat": 3.5}, {"branch": 3, "at": "q = (1/5, 0, 0)", "equivalent_wavevectors": 2, "frequency_cm-1": 29, "speed_km_per_s": 4.7, "lifetime_ps": 16, "percent_of_heat": 3.5}, {"branch": 3, "at": "q = (0, 1/3, 0)", "equivalent_wavevectors": 2, "frequency_cm-1": 37, "speed_km_per_s": 4.3, "lifetime_ps": 12, "percent_of_heat": 3.3}, {"branch": 2, "at": "q = (1/5, 1/3, 1/9)", "equivalent_wavevectors": 8, "frequency_cm-1": 29, "speed_km_per_s": 2.4, "lifetime_ps": 14, "percent_of_heat": 3.0}, {"branch": 2, "at": "q = (0, 1/3, 1/9)", "equivalent_wavevectors": 4, "frequency_cm-1": 26, "speed_km_per_s": 2.5, "lifetime_ps": 21, "percent_of_heat": 2.9}, {"branch": 3, "at": "q = (1/5, 1/3, 0)", "equivalent_wavevectors": 4, "frequency_cm-1": 46, "speed_km_per_s": 4.2, "lifetime_ps": 7.0, "percent_of_heat": 2.8}, {"branch": 3, "at": "q = (1/5, 0, 1/9)", "equivalent_wavevectors": 4, "frequency_cm-1": 38, "speed_km_per_s": 4.2, "lifetime_ps": 8.8, "percent_of_heat": 2.7}], "heat_capacity_weighted_anharmonic_linewidth_percent_of_frequency": 4.3, "cubic_forces_at_classical_thermal_displacements_percent_of_harmonic": 26, "four_phonon_percent_of_heat_carrying_phonons_scattering": 12, "tunnelling_percent_of_conductivity": 20}, "ground_state": {"method": "r²SCAN", "program": "dft", "energy_above_hull_meV_per_atom": 78, "magnetic_order": "none"}, "notes_on_the_results": {"notes": ["The conductivity would be 12% higher without four-phonon scattering, and unchanged in the relaxation-time approximation.", "Our own correction for the longest sound waves, which phono3py's mesh samples poorly, gives 15% of the conductivity.", "The grains' walls are taken to scatter every phonon. The conductivity in grains includes 0.24 W/(m K) of tunnelling, which was calculated again with the walls' scattering added to the modes' widths. The values by axis within one grain include tunnelling.", "Tunnelling isn't calculated again for the mean values without four-phonon scattering and with one isotope of each element, but is held at 0.24 W/(m K).", "By the fitted force constants, the lowest optical mode at Γ is 58 cm⁻¹, with 79% of its kinetic energy on La (41% on La1 and 38% on La2) and 20% on S; and the lowest mode of the waves that double the cell, at q = (1/2, 1/2, 0), is 35 cm⁻¹, with 76% of its kinetic energy on La (42% on La1 and 34% on La2) and 23% on S (13% on S4). Under 40 cm⁻¹ the fit can be off by tens of cm⁻¹, and can hide a weak instability. A mode can be low because its atoms are heavy, so these shares needn't show which atom is held most loosely.", "At 600 K its phonons are strongly damped. Heat then also shifts their frequencies, which is left out, and can change the value by a third or more.", "A separate calculation of its harmonic spectrum, by frozen waves, found no imaginary mode at its own wavevectors."]}, "run_times": {"this_property": ["Drawing of randomly displaced supercells: 1 s on 4 vCPUs (AMD EPYC).", "r²SCAN single point, 74 runs: from 9 s (60 atoms, 4 k-points) to 79 s (100 atoms, 9 k-points) on 16 vCPUs, summing to 35 min.", "r²SCAN DFPT permittivity and Born charges with their ground state (20 atoms, 32 k-points, further k-points of its own for the field's response): 30 s on 16 vCPUs (Intel Xeon).", "phono3py and FourPhonon, phonon Boltzmann transport with three-phonon scattering and randomly sampled four-phonon processes, after a fit of force constants to given forces (20 atoms, 270 three-phonon q-points): 4.2 min on 16 vCPUs (AMD EPYC).", "Together these used 11 vCPU-hours."]}}